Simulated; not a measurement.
{"material": "a (001) superlattice of rock-salt MgO and ZnO, with 2 and 2 planes of cations in turn, stress-free", "wanted": "its energy against competing phases", "series": ["a (001) superlattice of rock-salt MgO and another oxide, with 2 and 2 planes of cations in turn, stress-free: that oxide changes", "a (001) superlattice of rock-salt MgO and ZnO, stress-free: the number of planes of each changes", "a (hkl) superlattice of rock-salt MgO and ZnO, with 2 and 2 planes of cations in turn, stress-free: the layers' plane changes"], "method": "Plane-wave PAW DFT in VASP 6.6.1 (a patched build, r10), at 0 K and without spin, in a neutral periodic cell, Mg₄Zn₄O₈. It has a cutoff of 600 eV, mostly the GW potentials, a correction for Pulay stress, and 18 k-points, moved a quarter of a step off Γ. The learned potential PET-MAD searched for distortions from 34 shaken starts, and PBEsol relaxed its lowest minimum. Each functional relaxed the atoms and the lattice itself, and went on downhill wherever a vibration at Γ was unstable, alone or with a strain, whose stiffness was taken from the learned potential. So only distortions with this cell's period were tried. Each other phase has its own search and relaxations, in a cell and on a k-mesh of its own. The wurtzite cell had no test of its vibrations in DFT. HSE06's energies are for the r²SCAN+rVV10 structures, as PBEsol's on a fine k-mesh plus the hybrid's change from it on a coarse one.", "definitions": "A formula unit is that of the undoped host, MgO, with its share of any added or missing atoms. Energies have no zero-point or thermal part, and no surfaces. A cell's framework is the bonds of the cations on Mg's sites, up to 1.3 times each one's mean length. The cell counts as its phase while it keeps most of the ideal framework's bonds, gains few others, and keeps roughly its shape, so it may be tilted, distorted, or rebuilt around a dopant. Coordinations are Hoppe's effective ones. Wurtzite includes its flattened form, in which each atom has five bonds. Other compounds of these elements, which weren't tried, may lie lower.", "known_errors": ["Against measurements, where the first method is judged by marks that were set beforehand.", "Whether (Be,Mg)O films grow as rock salt or as wurtzite, in r²SCAN+rVV10, PBEsol, the LDA and HSE06: it's right in 2, 2, 2 and 2 of 2 (mark 100%). That passes.", "No superlattice has a check against measurements.", "No energy of splitting has a check against measurements.", "In four cases, finer k-meshes moved these energies by up to 1.5 meV per formula unit (6% of that difference), and HSE06's by up to 4 meV (1% of that one).", "The learned potential slightly favours polar forms. Of the first 135 cells that were searched again from another seed, two ended lower, by 1 and 4 meV per formula unit. "], "a_formula_unit_could_split_into": {"rock-salt MgO": 0.5, "wurtzite ZnO": 0.5}, "its energy over the compounds into which it could split, in meV per formula unit": {"r²SCAN+rVV10": 75.1, "PBEsol": 107.1, "LDA": 103.0, "HSE06": 132.8, "methods_agree_on_the_sign": "yes"}, "each_phase_in_r²SCAN+rVV10": {"rock-salt": {"space_group": "P4/nmm", "a_b_c_A": [4.226, 4.226, 4.224], "volume_per_formula_unit_A3": 18.86, "mean_bond_A_and_coordination": {"Mg": [2.105, 6.0], "Zn": [2.12, 6.0]}, "framework's_bonds": {"ideal": 48, "lost": 0, "new": 0}, "largest_shift_from_an_ideal_site_A": 0.02, "HSE06_gap_eV": 3.95}, "rock-salt MgO": {"space_group": "Fm-3m", "a_b_c_A": [4.187, 4.187, 4.187], "volume_per_formula_unit_A3": 18.35, "mean_bond_A_and_coordination": {"Mg": [2.093, 6.0]}, "framework's_bonds": {"ideal": 48, "lost": 0, "new": 0}, "largest_shift_from_an_ideal_site_A": 0.0, "HSE06_gap_eV": 6.66}, "wurtzite ZnO": {"space_group": "P6_3mc", "a_b_c_A": [3.227, 3.229, 5.207], "volume_per_formula_unit_A3": 23.5, "mean_bond_A_and_coordination": {"Zn": [1.969, 4.0]}, "framework's_bonds": {"ideal": 16, "lost": 0, "new": 0}, "largest_shift_from_an_ideal_site_A": 0.03, "HSE06_gap_eV": 2.57}}, "run_times": ["a search with the learned potential PET-MAD, 3 runs (8 to 16 atoms): 26 to 43 s each on 16 vCPUs (AMD EPYC).", "PBEsol relaxation in VASP, 6 runs (8 to 16 atoms): 9 to 93 s each on 16 vCPUs (AMD EPYC, Intel Xeon).", "PBEsol forces on displaced atoms in VASP, 2 runs (16 atoms): 86 to 236 s each on 16 vCPUs (AMD EPYC, Intel Xeon).", "r²SCAN+rVV10 relaxation in VASP, 3 runs (8 to 16 atoms): 81 to 498 s each on 16 vCPUs (AMD EPYC, Intel Xeon).", "PBEsol permittivity and Born charges by perturbation theory in VASP, 3 runs (16 atoms): 111 to 199 s each on 16 vCPUs (AMD EPYC, Intel Xeon).", "r²SCAN+rVV10 forces on displaced atoms in VASP, 2 runs (16 atoms): 383 to 758 s each on 16 vCPUs (AMD EPYC).", "r²SCAN+rVV10 forces on a crystal that slides across the grid in VASP (16 atoms): 133 s on 16 vCPUs (Intel Xeon).", "r²SCAN+rVV10 relaxation under constant forces in VASP (16 atoms): 330 s on 16 vCPUs (AMD EPYC).", "r²SCAN+rVV10 levels on a fine mesh in VASP (16 atoms): 330 s on 16 vCPUs (AMD EPYC).", "PBEsol relaxation under constant forces in VASP (16 atoms): 56 s on 16 vCPUs (Intel Xeon).", "PBEsol levels on a fine mesh in VASP, 4 runs (8 to 16 atoms): 38 to 176 s each on 16 vCPUs (AMD EPYC, Intel Xeon).", "LDA relaxation in VASP, 3 runs (8 to 16 atoms): 22 to 109 s each on 16 vCPUs (AMD EPYC, Intel Xeon).", "LDA forces on displaced atoms in VASP, 2 runs (16 atoms): 42 to 221 s each on 16 vCPUs (AMD EPYC).", "LDA permittivity and Born charges by perturbation theory in VASP (16 atoms): 133 s on 16 vCPUs (Intel Xeon).", "LDA relaxation under constant forces in VASP (16 atoms): 115 s on 16 vCPUs (AMD EPYC).", "LDA levels on a fine mesh in VASP (16 atoms): 159 s on 16 vCPUs (AMD EPYC).", "HSE06 single point in VASP, 3 runs (8 to 16 atoms): 93 to 351 s each on 32 vCPUs (AMD EPYC, Intel Xeon).", "dielectric-dependent hybrid single point in VASP (16 atoms): 352 s on 32 vCPUs (AMD EPYC)."]}